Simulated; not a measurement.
{"formula": "Cu2HgSiS4", "space_group": "I-42m", "property": "second-order optical susceptibility", "method": {"name": "r²SCAN perturbation theory to third order, for the electrons at low frequency with the ions held", "program": "The DFT code, with our own scripts for the figures over directions", "known_error": "The error of these figures isn't known, since our tests against measurement counted no such run."}, "notes": ["The response has local fields but no excitons, and keeps r²SCAN's own gap, which is about 0.7 eV on its k-mesh, though a mesh can miss the band edges.", "Copper's filled 3d levels lie too high in r²SCAN, which often makes the gap far too narrow, so the electrons' response may be several times too large.", "The values leave out spin–orbit coupling.", "The remaining notes are on the crystal's structure and ground state.", "r²SCAN puts Cu's and Ag's filled d levels too high, so such a compound's gap is typically 0.6 to 1.1 eV too narrow, and can close."], "values": {"powder_d_pm_per_V": null, "largest_d_with_pump_and_harmonic_polarised_alike_pm_per_V": null}, "structure": {"cell": {"a": 5.467, "c": 10.276}, "sites": [["Cu", "4d", 0, 0.5, 0.25], ["Hg", "2a", 0, 0, 0], ["Si", "2b", 0, 0, 0.5], ["S", "8i", 0.2167, 0.2167, 0.3692]], "relaxed_in": "r²SCAN", "starting_structure": "a calculated one from the Alexandria database"}, "ground_state": {"method": "r²SCAN", "program": "dft", "energy_above_hull_meV_per_atom": 0, "magnetic_order": "none"}, "notes_on_the_results": {"notes": ["This run failed a check, so its figures are only in these notes, as calculated, and aren't given as values. In r²SCAN the least direct gap is only 0.70 eV, just under our limit of 0.7 eV, below which a response of third order depends strongly on the gap, and may not be converged.", "d = χ⁽²⁾/2 in pm/V, with x, y and z along a, b and c: d₁₄ = −27.0, and symmetry gives the rest.", "Kurtz and Perry's root mean square over orientations, as for a powder, is 22.8 pm/V. With the pump and its harmonic polarised alike, d reaches 31.2 pm/V, at θ = 55° from z and φ = 45° from x.", "The electrons' refractive index at low frequency is 2.939 for light polarised across c and 2.790 along it. Miller's ratio, the powder's d over the cube of the mean susceptibility of 7.35, is 0.057 pm/V. The run bounds its own numerical error at 0.03 pm/V in an entry of d."]}, "run_times": {"this_property": ["r²SCAN DFPT Raman tensors and χ⁽²⁾ with their ground state (8 atoms, 5×5×5 k-mesh, 10×10×10 k-mesh for the density and further k-points of its own for the field's response): 6.0 min on 16 vCPUs (AMD EPYC)."]}}